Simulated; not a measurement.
{"formula": "Mg3HgTe4", "space_group": "P-43m", "property": "Seebeck coefficient against doping and temperature", "of": {"carriers": "electrons"}, "method": {"name": "Boltzmann equation at a constant relaxation time, on r²SCAN's bands with spin–orbit coupling and without rVV10", "program": "The DFT code and BoltzTraP2 26.3.1"}, "notes": ["BoltzTraP2 interpolated the bands from 65 k-points that symmetry leaves distinct, and misses further points near the edges by about 1 meV.", "Each mass is that of one parabolic band with as many electrons and the same conductivity or Seebeck coefficient.", "While one sign of carrier conducts, the coefficient depends on how the relaxation time changes with energy, and not on its length. The second set of values has scattering in proportion to the density of states, which in doped crystals missed measurements by more, nearly always falling short, and sometimes had the wrong sign.", "The highest power factor is sought among the dopings of 10¹⁷ to 10²¹ per cm³ that give the coefficient the carriers' own sign, and leave the Fermi level within 0.5 eV of the gap.", "Doping only moves the Fermi level in the static crystal's bands, which is crude at 10²¹ per cm³. Phonon drag and polarons are left out, and whether the crystal can be so doped or so heated isn't calculated.", "The remaining notes are on the crystal's structure and ground state.", "The gap in r²SCAN+rVV10 is typically 20 to 30% too narrow, by our tests.", "With spin–orbit coupling a gap in r²SCAN+rVV10 is usually too narrow, so it needn't be nearer the real one than the gap without."], "caution": "Some of these results are doubtful; see the notes after them.", "values": {"net_doping_per_cm3": [1e+18, 1e+19, 1e+20, 1e+21], "seebeck_coefficient_microvolt_per_K": {"300 K": [-317, -147, -44, null], "600 K": [-420, -231, -85, null], "900 K": [-480, -287, -123, null]}, "seebeck_coefficient_with_scattering_by_density_of_states_microvolt_per_K": {"300 K": [-233, -91, -16, null], "600 K": [-343, -164, -38, null], "900 K": [-405, -215, -62, null]}, "conductivity_over_relaxation_time_1e18_per_ohm_m_s": {"300 K": [0.15, 1.4, 11, null], "600 K": [0.14, 1.3, 11, null], "900 K": [0.12, 1.2, 10, null]}, "undoped_seebeck_coefficient_microvolt_per_K": {"900 K": -493}, "undoped_seebeck_coefficient_with_scattering_by_density_of_states_microvolt_per_K": {"900 K": -754}, "undoped_conductivity_over_relaxation_time_1e18_per_ohm_m_s": {"900 K": 0.0017}, "undoped_carriers_of_each_sign_per_cm3": {"900 K": 1.1e+16}, "fermi_level_above_the_conduction_band_bottom_eV": {"300 K": [-0.02, 0.06, 0.25, null], "600 K": [-0.11, 0.02, 0.24, null], "900 K": [-0.23, -0.04, 0.22, null]}, "conductivity_mass_in_electron_masses": {"300 K": [0.19, 0.2, 0.25, null], "600 K": [0.21, 0.21, 0.26, null], "900 K": [0.23, 0.23, 0.27, null]}, "seebeck_mass_in_electron_masses": {"300 K": [0.25, 0.27, 0.32, null], "600 K": [0.28, 0.29, 0.32, null], "900 K": [0.3, 0.31, 0.33, null]}, "highest_power_factor_over_relaxation_time_1e10_W_per_m_K2_s": {"300 K": 3.2, "600 K": 8.8, "900 K": 16}, "doping_at_that_power_factor_per_cm3": {"300 K": 1e+19, "600 K": 4e+19, "900 K": 8e+19}, "seebeck_coefficient_at_that_power_factor_microvolt_per_K": {"300 K": -126, "600 K": -134, "900 K": -138}, "gap_of_these_bands_eV": 1.35}, "structure": {"cell": {"a": 6.459}, "sites": [["Mg", "3c", 0, 0.5, 0.5], ["Hg", "1a", 0, 0, 0], ["Te", "4e", 0.2538, 0.2538, 0.2538]], "relaxed_in": "r²SCAN+rVV10", "starting_structure": "a calculated one, made by putting other elements into a structure from the Materials Project or the Crystallography Open Database and relaxing it with the learned potential PET-OMat"}, "ground_state": {"method": "r²SCAN+rVV10", "program": "dft", "energy_above_hull_meV_per_atom": 10, "magnetic_order": "none"}, "notes_on_the_results": {"notes": ["The bands have a gap of 1.35 eV, against a gap of 1.59 eV without spin–orbit coupling.", "Within 0.3 eV of their bottom, the conduction bands have minima at Γ (one valley) and at R (one valley, 0.03 eV higher). Valleys with a barrier of under 15 meV between them count as one.", "The undoped values hang on the gap, and the coefficient above all on the assumption that electrons and holes have the same relaxation time. At 900 K they hold only for a perfect crystal, since a real one's defects can outnumber so few carriers. At 300 and 600 K the gap is too wide for the sums to give them.", "A null Seebeck coefficient at one doping is where the Fermi level would lie over 0.5 eV beyond the gap, which wasn't calculated."], "on_the_method": {"known_error": "In our only tests with gaps over 1 eV in r²SCAN, on three oxides and TiCoSb, whose gaps reach 2.2 eV, it fell short of all 14 measured coefficients, typically by a third."}}, "run_times": {"this_property": ["r²SCAN single point, 2 runs (8 atoms): 6 s (128 k-points) and 9 s (32 k-points) on 4 vCPUs (AMD EPYC).", "r²SCAN single point with band energies, 2 runs (8 atoms, 32 k-points): 5 s (bands at 4 k-points) and 6 s (bands at 19 k-points) on 4 vCPUs (AMD EPYC 9R45).", "r²SCAN+SOC single point with band energies, 2 runs (8 atoms, 32 k-points): 18 s (bands at 4 k-points) and 26 s (bands at 14 k-points) on 4 vCPUs (AMD EPYC).", "r²SCAN+SOC single point with band energies, 2 runs (8 atoms, 32 k-points): 14 s (bands at 25 k-points) and 25 s (bands at 50 k-points) on 16 vCPUs (AMD EPYC).", "BoltzTraP2, band interpolation and Boltzmann transport (8 atoms, 16 bands, 65 irreducible k-points): 6 s on 4 vCPUs (AMD EPYC).", "BoltzTraP2, band interpolation and search for valleys (8 atoms, 16 bands, 65 irreducible k-points): 5 s on 4 vCPUs (AMD EPYC).", "Together these used 16 vCPU-minutes."]}}